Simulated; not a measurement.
{"formula": "MgPt6Al5", "space_group": "C2/m", "property": "Bader charges", "method": {"name": "r²SCAN, with Bader's analysis of the density", "program": "our DFT code", "known_error": "In our tests on over 100 crystals, our DFT code's and VASP's mean charges of an element differed by 0.01 e in the median, and by about 0.3 e at most, in perchlorates, where our DFT code's match a calculation with all the electrons."}, "notes": ["Sites are numbered by element in the order of the structure's list, and are given only where an element's atoms differ by 0.05 e or more.", "A Bader charge is not an oxidation state: in a salt it's usually smaller, and in an alloy it also counts how the atoms share the space.", "Our own script averages the atoms' charges, and gives any maximum of the density on a bond between two like atoms of a non-metal or metalloid to those atoms.", "Electrons between the atoms, as in an electride, count as an atom's unless the density has a maximum there.", "The values leave out spin–orbit coupling."], "structure": {"cell": {"a": 12.921, "b": 6.618, "c": 4.222, "beta": 104.07}, "sites": [["Mg", "2a", 0, 0, 0], ["Pt", "4h", 0, 0.2701, 0.5], ["Pt", "8j", 0.1705, 0.2643, 0.1758], ["Al", "2b", 0, 0.5, 0], ["Al", "4i", 0.16, 0, 0.6543], ["Al", "4i", 0.328, 0, 0.322]], "relaxed_in": "r²SCAN", "starting_structure": "a calculated one from the Alexandria database"}, "values": {"mean_charges_e": {"Mg": 1.64, "Pt": -2.03, "Al": 2.11}, "charges_of_unlike_sites_e": {"Al1": 2.19, "Al2": 2.0, "Al3": 2.18}, "mean_basin_volumes_Å3": {"Mg": 5.0, "Pt": 24.0, "Al": 5.3}}, "ground_state": {"method": "r²SCAN", "program": "our DFT code", "energy_above_hull_meV_per_atom": 78, "magnetic_order": "none"}, "run_times": {"this_property": ["Our DFT code, r²SCAN single point with Bader charges (12 atoms, 512 k-points): 18 s on 16 vCPUs (AMD EPYC)."]}}